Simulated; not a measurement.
{"formula": "BeSnAsP", "space_group": "Cc", "property": "surface energy and band edges", "of": {"face": "(0 1 0)", "termination": "As, with Sn at 0.18 Å beneath it as cut"}, "method": {"name": "r²SCAN on a slab, with HSE06 for the band edges that are marked so", "program": "dft", "known_error": "In our tests on ten faces, ionisation energies were on average 0.4 eV off in HSE06 and 0.8 in r²SCAN, and up to 1.1 and 1.7 too low (MgO), and seven faces' affinities 0.3 and 0.4 eV off on average, and up to 0.9 and 1.2; the surface energy is untested."}, "notes": ["The band edges are the crystal's own, and leave out the face's states in the gap.", "The cut breaks 4.6 Be–As (2.28 Å) and 4.6 Sn–P (2.53 Å) bonds per nm², for the two new faces together.", "The slab is bare and stoichiometric. A learned potential (PET-OMat) chose its cut and starting positions, from which r²SCAN relaxed it, with its middle held. A reconstruction may have been missed.", "The values leave out spin–orbit coupling."], "values": {"surface_energy_J_per_m2": 0.89, "ionisation_energy_eV": 5.14, "electron_affinity_eV": 4.13, "ionisation_energy_hse06_eV": 5.32, "electron_affinity_hse06_eV": 3.93, "gap_at_face_eV": 0.62, "empty_surface_states_below_conduction_bottom_eV": 0.39, "tensile_surface_stress_averaged_over_directions_N_per_m": 0.5, "outer_atoms_move_out_from_slab_middle_A": {"As": 0.1}}, "structure": {"cell": {"a": 7.8, "b": 7.793, "c": 6.754, "beta": 125}, "sites": [["Be", "4a", 0, 0.1161, 0], ["Sn", "4a", 0.0118, 0.3711, 0.4994], ["As", "4a", 0.354, 0.152, 0.2493], ["P", "4a", 0.406, 0.4002, 0.7498]], "relaxed_in": "r²SCAN", "starting_structure": "a calculated one from the Open Quantum Materials Database", "slab": {"atoms": 40, "thickness_A": 19.5, "surface_cell": {"a": 6.75, "b": 6.78, "gamma": 109.6}}}, "ground_state": {"method": "r²SCAN", "program": "dft", "energy_above_hull_meV_per_atom": 5, "magnetic_order": "none"}, "notes_on_the_results": {"notes": ["Another cut of this face gives 0.93 J/m².", "The remaining notes are on the crystal's structure and ground state.", "At its size, the gap in r²SCAN is typically 20 to 40% too narrow, by our tests, and can be under half the real one."]}, "run_times": {"this_property": ["The learned potential PET-OMat, first guess at the structure, which DFT may not use (8 atoms): 10 s on 4 vCPUs (AMD EPYC).", "The learned potential PET-OMat, screening and relaxations of candidate slabs, 5 runs (at most 128 atoms): from 55 s (1 face) to 3.6 min (13 faces) on 16 vCPUs, summing to 7.6 min.", "r²SCAN relaxation in a fixed cell (24 atoms, 9 k-points, cell with vacuum, 5 steps): 21 s on 16 vCPUs (AMD EPYC).", "r²SCAN single point (24 atoms, 25 k-points, cell with vacuum): 20 s on 16 vCPUs (AMD EPYC).", "r²SCAN single point, 3 runs (8 atoms): from 18 s (225 k-points) to 67 s (1,120 k-points) on 4 vCPUs, summing to 1.9 min.", "r²SCAN relaxation in a fixed cell, 7 runs (cell with vacuum): from 18 s (24 atoms, 9 k-points, 5 steps) to 54 s (64 atoms, 8 k-points, 7 steps) on 16 vCPUs (AMD EPYC), summing to 4.0 min.", "r²SCAN single point, 18 runs: from 12 s (16 atoms, 126 k-points) to 93 s (40 atoms, 80 k-points, cell with vacuum) on 16 vCPUs (AMD EPYC), summing to 11 min.", "r²SCAN single point, 7 runs: from 7 s (8 atoms, 63 k-points) to 23 s (24 atoms, 9 k-points, cell with vacuum) on 4 vCPUs (AMD EPYC), summing to 1.8 min.", "r²SCAN single point with band energies, 4 runs (cell with vacuum): from 51 s (40 atoms, 25 k-points, bands at 20 k-points) to 2.4 min (64 atoms, 18 k-points, bands at 22 k-points) on 16 vCPUs (AMD EPYC), summing to 5.0 min.", "r²SCAN single point with band energies, 2 runs (8 atoms, bands at 1 k-point): 8 s (45 k-points) and 12 s (100 k-points) on 4 vCPUs (AMD EPYC).", "HSE06 single point with band energies (8 atoms, 100 k-points, bands at 4 k-points): 31 s on 16 vCPUs (AMD EPYC).", "HSE06 single point, 4 runs (cell with vacuum): from 37 s (24 atoms, 9 k-points) to 2.0 min (48 atoms, 6 k-points) on 16 vCPUs (AMD EPYC), summing to 3.9 min.", "Together these used 9.0 vCPU-hours.", "These runs were for 6 cuts of its faces together."]}}